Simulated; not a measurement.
{"formula": "CuMg(SeO4)2", "space_group": "P2_1/c", "property": "lattice thermal conductivity", "of": {"temperature_K": 600}, "method": {"name": "the phonons' Boltzmann equation with three-phonon, four-phonon and isotope scattering but none by spins, and wave-like tunnelling between branches, on forces from r²SCAN", "program": "The DFT code, phono3py 4.13 and FourPhonon 1.3, with our own scripts for the force constants", "known_error": "In our test of r²SCAN near 300 K on 7 crystals with such strongly damped phonons, it was typically a factor of 1.4 from the measured value, and mostly too low. None of those was a metal or a magnet, or held hydrogen."}, "notes": ["The crystal is taken as perfectly ordered, and any mixing of its elements on one kind of site, as in a solid solution, would usually lower the conductivity, and greatly if their masses differ widely.", "The conductivity is a mean over directions, for the perfect lattice as it is at 0 K, whether or not that survives to this temperature.", "The force constants were fitted to the forces in 70 randomly displaced supercells, with Born charges found by perturbation theory with PBEsol+U, on the crystal as relaxed in that, with a U of 7 eV on Cu.", "The forces are those of the antiferromagnetic state that was calculated, at 0 K. Heat that the spins carry is left out, and so is their scattering of phonons. That scattering would lower the lattice's part, above all where the spins are disordered. In our test at 300 K, MnF₂, MnO and MnTe, and NiO and Fe₂O₃ with a U, came out at 0.7 to 1.4 times their measured conductivities, but Cr₂O₃ at 3.4 times.", "The strongest bonds set the cubic forces' share, which says little of a loosely held atom.", "The carriers' medians are weighted by the heat that each mode carries, and that of the free path needn't be the product of the other two. These medians follow whichever modes still carry the heat, so more scattering can raise them.", "Branches are counted from the lowest at each wavevector.", "The phonons' mesh has 225 wavevectors, and a listed mode's share of the heat is that of all its equivalent wavevectors together. The modes nearest Γ also stand for the longer waves that the mesh misses, so their shares, and those of the lowest frequencies, depend on the mesh. The four-phonon rates are sampled at random, so the lifetime and share of a mode that is scattered mostly that way can be far off.", "Tunnelling between branches is in the conductivity, and is left out of the shares of the heat and of the medians.", "An element's sites are numbered in the order in which the structure lists them.", "The heat capacity and the diffusivity too are the vibrations' alone.", "Wavevectors q are in the reciprocal axes of the conventional cell.", "The remaining notes are on the crystal's structure and ground state.", "r²SCAN can choose the wrong magnetic order, or give one to a crystal that really has none."], "caution": "Some of these results are doubtful; see the notes after them.", "structure": {"cell": {"a": 5.024, "b": 8.845, "c": 8.061, "beta": 122.52}, "sites": [["Cu", "2a", 0, 0, 0], ["Mg", "2d", 0.5, 0, 0.5], ["Se", "4e", 0.1857, 0.1834, 0.7257], ["O", "4e", 0.1515, 0.6352, 0.9676], ["O", "4e", 0.1784, 0.127, 0.2438], ["O", "4e", 0.2455, 0.1211, 0.9357], ["O", "4e", 0.4829, 0.1284, 0.7115]], "relaxed_in": "r²SCAN", "starting_structure": "a guess, made by putting other elements into another crystal's structure, and relaxing or resizing it with learned potentials"}, "values": {"conductivity_W_per_m_K": 2.2, "conductivity_by_axis_W_per_m_K": {"a": 2.2, "b": 2.4, "c": 2.5}, "principal_conductivities_W_per_m_K": [1.8, 2.4, 2.6], "isotopically_pure_conductivity_W_per_m_K": 2.2, "conductivity_in_100_nm_grains_W_per_m_K": 1.9, "conductivity_by_axis_within_one_100_nm_grain_W_per_m_K": {"a": 1.9, "b": 2.0, "c": 2.2}, "frequency_below_which_heat_is_carried_in_100_nm_grains_cm-1": {"50%": 60, "90%": 235}, "percent_of_heat_by_the_lowest_three_branches_in_100_nm_grains": 62, "lattice_thermal_diffusivity_mm2_per_s": 0.76, "isochoric_heat_capacity_MJ_per_m3_K": 2.96, "heat_carriers": {"median_free_path_nm": 13, "median_speed_km_per_s": 2.6, "median_lifetime_ps": 4.9, "percent_of_heat_capacity_that_carries_half_the_heat": 0.67}, "frequency_below_which_heat_is_carried_cm-1": {"50%": 52, "90%": 202}, "percent_of_heat_by_frequency_cm-1": {"0 to 50": 46, "50 to 100": 30, "100 to 150": 10, "150 to 200": 4, "200 to 250": 2, "250 to 300": 2, "300 to 350": 1, "over 350": 4}, "percent_of_heat_by_branch": {"1": 27, "2": 23, "3": 17, "4": 5, "5": 2, "6": 3, "7 to 72": 22}, "modes_that_carry_the_most_heat": [{"branch": 3, "at": "q = (0, 1/5, 0)", "equivalent_wavevectors": 2, "frequency_cm-1": 46, "speed_km_per_s": 5.8, "lifetime_ps": 12, "percent_of_heat": 4.9}, {"branch": 1, "at": "q = (0, 1/5, 0)", "equivalent_wavevectors": 2, "frequency_cm-1": 22, "speed_km_per_s": 2.8, "lifetime_ps": 29, "percent_of_heat": 2.7}, {"branch": 1, "at": "q = (1/9, 0, −1/5)", "equivalent_wavevectors": 2, "frequency_cm-1": 24, "speed_km_per_s": 2.6, "lifetime_ps": 28, "percent_of_heat": 2.7}, {"branch": 2, "at": "q = (1/9, 0, 0)", "equivalent_wavevectors": 2, "frequency_cm-1": 28, "speed_km_per_s": 3.1, "lifetime_ps": 19, "percent_of_heat": 2.6}, {"branch": 2, "at": "q = (1/9, 1/5, −1/5)", "equivalent_wavevectors": 4, "frequency_cm-1": 39, "speed_km_per_s": 3.1, "lifetime_ps": 11, "percent_of_heat": 2.5}, {"branch": 3, "at": "q = (0, 0, 1/5)", "equivalent_wavevectors": 2, "frequency_cm-1": 47, "speed_km_per_s": 4.9, "lifetime_ps": 6.9, "percent_of_heat": 2.3}, {"branch": 3, "at": "q = (1/9, 0, −1/5)", "equivalent_wavevectors": 2, "frequency_cm-1": 52, "speed_km_per_s": 5.5, "lifetime_ps": 5.2, "percent_of_heat": 2.2}, {"branch": 2, "at": "q = (0, 1/5, 1/5)", "equivalent_wavevectors": 4, "frequency_cm-1": 39, "speed_km_per_s": 3.0, "lifetime_ps": 10, "percent_of_heat": 2.1}], "heat_capacity_weighted_anharmonic_linewidth_percent_of_frequency": 4.9, "cubic_forces_at_classical_thermal_displacements_percent_of_harmonic": 22, "four_phonon_percent_of_heat_carrying_phonons_scattering": 20, "tunnelling_percent_of_conductivity": 26}, "ground_state": {"method": "r²SCAN", "program": "dft", "energy_above_hull_meV_per_atom": 0, "magnetic_order": "antiferromagnetic"}, "notes_on_the_results": {"notes": ["The direction of the lowest principal value lies 16° from the normal to b and c.", "The conductivity would be 22% higher without four-phonon scattering, and unchanged in the relaxation-time approximation.", "Our own correction for the longest sound waves, which phono3py's mesh samples poorly, gives 13% of the conductivity.", "The grains' walls are taken to scatter every phonon. The conductivity in grains includes 0.59 W/(m K) of tunnelling, which was calculated again with the walls' scattering added to the modes' widths. The values by axis within one grain include tunnelling.", "Tunnelling isn't calculated again for the mean values without four-phonon scattering and with one isotope of each element, but is held at 0.59 W/(m K).", "By the fitted force constants, the lowest optical mode at Γ is 63 cm⁻¹, moving the atoms mostly along a, with 37% of its kinetic energy on O (15% on O3 and 13% on O4), 30% on Se and 29% on Cu; and the lowest mode of the waves that double the cell, at q = (0, 1/2, 0), is 48 cm⁻¹, moving the atoms mostly along a, with 38% of its kinetic energy on Se, 36% on O (12% on O3 and 10% on O4) and 21% on Cu. A mode can be low because its atoms are heavy, so these shares needn't show which atom is held most loosely.", "At 600 K its phonons are strongly damped. Heat then also shifts their frequencies, which is left out, and can change the value by a third or more.", "A separate calculation of its harmonic spectrum, by frozen waves, found no imaginary mode at its own wavevectors.", "The remaining notes are on the crystal's structure and ground state.", "Without a U, the gap in r²SCAN of a compound with moments on an open d shell can be several times too narrow."]}, "run_times": {"this_property": ["Drawing of randomly displaced supercells: 3 s on 4 vCPUs (Intel Xeon).", "r²SCAN single point, 74 runs (spin-polarised): from 24 s (72 atoms, 2×2×2 k-mesh) to 2.7 min (120 atoms, 8 k-points) on 16 vCPUs, summing to 61 min.", "PBEsol+U single point, 3 runs (24 atoms, spin-polarised): from 9 s (36 k-points) to 33 s (144 k-points) on 16 vCPUs, summing to 53 s.", "PBEsol+U single point, 2 runs (24 atoms, 24 k-points, spin-polarised, light settings): 18 to 20 s each on 4 vCPUs (AMD EPYC).", "PBEsol+U search for the lowest filling of the orbitals, 2 runs (24 atoms, 12 k-points, spin-polarised, light settings): 15 to 19 s each on 4 vCPUs (AMD EPYC).", "PBEsol+U relaxation (24 atoms, 36 k-points, spin-polarised, 6 steps): 13 s on 16 vCPUs (AMD EPYC).", "PBEsol+U single point with band energies, 3 runs (24 atoms, 144 k-points, spin-polarised): from 38 s (bands at 60 k-points) to 55 s (bands at 84 k-points) on 16 vCPUs (AMD EPYC), summing to 2.2 min.", "PBEsol+U DFPT permittivity and Born charges with their ground state (24 atoms, 48 k-points, further k-points of its own for the field's response, spin-polarised): 80 s on 16 vCPUs (AMD EPYC).", "phono3py and FourPhonon, phonon Boltzmann transport with three-phonon scattering and randomly sampled four-phonon processes, after a fit of force constants to given forces (24 atoms, 225 three-phonon q-points): 7.4 min on 16 vCPUs (AMD EPYC).", "Together these used 20 vCPU-hours."]}}